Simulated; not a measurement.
{"formula": "La2MnIr3", "space_group": "R-3m", "property": "surface energy and work function", "of": {"face": "(0 1 -1 2)", "terminations": ["MnIr, with La at 0.97 Å beneath it as cut", "La, with 2 Ir at 0.94 Å beneath it as cut"]}, "method": {"name": "r²SCAN on a slab", "program": "dft", "known_error": "In our r²SCAN tests on four faces of Fe and Ni, work functions were 0.25 to 1.0 eV too low, and Fe's mean surface energy matched measurement; other magnets' are untested."}, "notes": ["The slab was started in the crystal's magnetic order, and no other was tried at the face.", "The surface stress is rough: in our test on one face of a metal, it went from 0.8 to 1.9 N/m with the mesh and the thickness.", "The moments are sizes, for each element's outermost atoms, however deep those lie. Each is within a sphere whose radius is about 0.4 of its atom's shortest bond, so a change in that bond at the face changes the value by that alone.", "The cut breaks 23.4 La–Ir (3.03 to 3.24 Å), 10.0 La–Mn (3.30 to 3.31 Å), 6.7 Ir–Ir (2.83 Å), 6.7 La–La (3.15 to 3.41 Å) and 6.7 Mn–Ir (2.63 Å) bonds per nm², for the two new faces together.", "The slab's two sides differ, so its energy and stress are their means, and any pair of numbers is in the order of the terminations.", "The slab is bare and stoichiometric. A learned potential (PET-OMat) chose its cut and starting positions, from which r²SCAN relaxed it, with its middle held. A reconstruction may have been missed, and no other thickness was tried.", "The values leave out spin–orbit coupling.", "The remaining notes are on the crystal's structure and ground state.", "r²SCAN can give a metal moments that are too large, or that the real one lacks, and can choose the wrong order."], "caution": "The crystal's structure or ground state is in some doubt; see the notes after the results.", "values": {"mean_surface_energy_J_per_m2": 1.39, "work_function_eV": [3.73, 2.38], "mean_tensile_surface_stress_averaged_over_directions_N_per_m": 1.9, "outer_atoms_move_out_from_slab_middle_A": [{"Ir": -0.31, "Mn": -0.03}, {"La": 0.09}], "moment_within_spheres_of_topmost_atoms_μB": [{"Mn": 4.07}, {"Mn": 3.68}], "their_moment_within_spheres_in_the_crystal_μB": [{"Mn": 3.61}, {"Mn": 3.61}]}, "structure": {"cell": {"a": 5.659, "c": 12.402}, "sites": [["La", "6c", 0, 0, 0.3731], ["Mn", "3a", 0, 0, 0], ["Ir", "9d", 0.5, 0, 0.5]], "relaxed_in": "r²SCAN", "starting_structure": "a guess, made by putting other elements into another crystal's structure, and relaxing or resizing it with learned potentials", "slab": {"atoms": 24, "thickness_A": 15.3, "surface_cell": {"a": 5.28, "b": 5.66, "gamma": 90.0}}}, "ground_state": {"method": "r²SCAN", "program": "dft", "energy_above_hull_meV_per_atom": 0, "magnetic_order": "antiferromagnetic"}, "notes_on_the_results": {"notes": ["Another cut of this face gives 1.38 J/m².", "The remaining notes are on the crystal's structure and ground state.", "In its magnetic order, a distortion strains the crystal by up to 0.3%, which is averaged out in the structure that is given."]}, "run_times": {"this_property": ["The learned potential PET-OMat, first guess at the structure, which DFT may not use (12 atoms): 10 s on 4 vCPUs (AMD EPYC).", "The learned potential PET-OMat, screening and relaxations of candidate slabs, 4 runs (at most 96 atoms): from 63 s (1 face) to 2.4 min (12 faces) on 16 vCPUs, summing to 6.0 min.", "r²SCAN relaxation in a fixed cell, 5 runs (spin-polarised, cell with vacuum): from 3.6 min (24 atoms, 49 k-points, 8 steps) to 6.4 min (36 atoms, 28 k-points, 10 steps) on 16 vCPUs, summing to 24 min.", "r²SCAN relaxation in a fixed cell (72 atoms, 20 k-points, spin-polarised, cell with vacuum, 7 steps): 9.3 min on 32 vCPUs (Intel Xeon).", "r²SCAN single point, 11 runs (spin-polarised): from 72 s (12 atoms, 960 k-points) to 10 min (72 atoms, 35 k-points, cell with vacuum) on 16 vCPUs, summing to 32 min.", "Together these used 22 vCPU-hours.", "These runs were for 6 cuts of its faces together."]}}